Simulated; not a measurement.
{"formula": "Sr3B6O11F2", "space_group": "P2_1", "property": "doping limits", "method": {"name": "r²SCAN supercells of the charged native defects, at one k-point, corrected for their size, and set against HSE06's band edges", "program": "VASP 6.6.1, with our DFT code for the band edges and the permittivity, and pydefect 0.10.1 for the correction", "known_error": "Where two crystals' limits differed by 0.75 eV or more, the one with the lower value had reached the higher measured carrier density in 26 of 26 p-type pairs, mostly against three oxides, and 36 of 47 n-type ones, and in wide gaps the limits can be too hopeful by 0.7 eV or more."}, "notes": ["A limit is the Fermi level at which the first of these native defects costs nothing, and says nothing of whether a dopant dissolves or is shallow. The growth may be as rich in F as the element is at 0 K, and isn't limited by the hot gas.", "The remaining notes are on the crystal's structure and ground state.", "The gap in r²SCAN is typically 20 to 30% too narrow, by our tests."], "caution": "Some of these results are doubtful; see the notes after them.", "structure": {"cell": {"a": 6.386, "b": 8.251, "c": 9.391, "beta": 101.55}, "sites": [["Sr", "2a", 0.0192, 0, 0.2369], ["Sr", "2a", 0.4354, 0.6391, 0.4683], ["Sr", "2a", 0.4536, 0.1555, 0.9474], ["B", "2a", 0.0094, 0.3154, 0.4439], ["B", "2a", 0.0698, 0.6382, 0.1436], ["B", "2a", 0.1044, 0.8607, 0.9369], ["B", "2a", 0.1078, 0.0988, 0.6272], ["B", "2a", 0.27, 0.3782, 0.2101], ["B", "2a", 0.3289, 0.8543, 0.7334], ["O", "2a", 0.0135, 0.1935, 0.7277], ["O", "2a", 0.0518, 0.4772, 0.4487], ["O", "2a", 0.0779, 0.0367, 0.9571], ["O", "2a", 0.0881, 0.292, 0.1628], ["O", "2a", 0.136, 0.7843, 0.079], ["O", "2a", 0.1622, 0.2111, 0.5148], ["O", "2a", 0.1809, 0.7518, 0.6281], ["O", "2a", 0.2726, 0.5435, 0.2003], ["O", "2a", 0.2959, 0.8265, 0.8785], ["O", "2a", 0.3075, 0.0237, 0.692], ["O", "2a", 0.4518, 0.295, 0.2727], ["F", "2a", 0.3357, 0.4404, 0.9021], ["F", "2a", 0.3722, 0.9209, 0.3884]], "relaxed_in": "r²SCAN", "starting_structure": "a measured one from the Crystallography Open Database"}, "values": {"host_band_gap_eV": 7.24, "p_type_limit_above_valence_band_eV": 1.6, "n_type_limit_below_conduction_band_eV": 1.59, "growth_for_these_limits": "the best for each doping", "are_only_lower_bounds": true}, "ground_state": {"method": "r²SCAN", "program": "our DFT code", "energy_above_hull_meV_per_atom": 0, "magnetic_order": "none"}, "notes_on_the_results": {"notes": ["The limits are from vacancies of Sr, B, O and F; interstitial Sr, B, O and F; the antisites F on O, F on Sr, F on B, O on Sr, O on B, Sr on F, Sr on O, B on F, B on O and O on F. Of the sites of B and O, only three each were calculated. Net charges are in brackets, with any spin. With its electrons paired, each is taken at its usual charges, or, if it has none, at growing charges of both signs, up to one that is too great for it, and beyond 4 only as far as its ions' full charges lead. Unpaired electrons are tried where one of those states has a level for them. A listed state needn't be the defect's stable one anywhere in the gap, and at a high charge may include carriers that the host traps beside it. The supercell has 88 atoms, and its images lie 10.2 Å apart. There, at one mean-value k-point, away from Γ, VASP relaxed 255 defect structures with PBEsol, and then, with r²SCAN, each defect's best at each charge that it held. A relaxation stops, often at its first step in the second functional, once it is predicted to gain under 4 meV more in the first or 8 meV in the second, and that gain is counted. One that runs out of steps may have up to 50 meV left. The size correction (after Kumagai and Oba) uses a static permittivity of 7.3 to 8.6 by axis.", "Aligned by the mean electrostatic potential, HSE06's valence-band top lies 0.88 eV below r²SCAN's, and its conduction-band bottom 0.27 eV above r²SCAN's, whose gap is 6.10 eV with the supercell's settings. The chemical potentials are bounded by the crystal's competing phases, calculated in our DFT code with r²SCAN at 0 K, and by O₂ at 1000 K and 1 bar, with free energies from CODATA and the NIST-JANAF tables. Any lower form of its own formula is ignored.", "p-type limit: 1.60 eV, counted from the valence-band top into the gap. With the Fermi level there, the F vacancy (+) costs nothing. This is in the growth that favours p-type doping most, with chemical potentials, counted from the elements at 0 K, of −6.16 eV for Sr, −5.00 eV for B, −1.10 eV for O and −3.28 eV for F, in equilibrium with O₂ gas at 1000 K and 1 bar, solid SrF₂ from the Materials Project and solid SrB₄O₇ from the Materials Project.", "In that growth, with the Fermi level at the valence-band top, the formation energies, in the order in which the donors would pin it, are −1.60 eV for the F vacancy (+), −2.39 eV for interstitial Sr (2+), −2.11 eV for the O vacancy (2+), −2.72 eV for Sr on F (3+), −0.89 eV for F on O (+), −1.56 eV for Sr on O (4+), −1.09 eV for B on O (5+), −0.30 eV for interstitial B (3+), 1.47 eV for B on O (4+, spin 1/2), 1.15 eV for Sr on O (3+, spin 1/2), 1.03 eV for Sr on F (2+, spin 1/2), 1.77 eV for B on F (3+, spin 1/2), 3.17 eV for B on O (3+), 2.30 eV for interstitial B (2+, spin 1/2), 2.79 eV for Sr on O (2+), 4.76 eV for F on B (3+, spin 1/2), 3.39 eV for B on F (2+), 1.83 eV for the O vacancy (+, spin 1/2), 6.06 eV for O on B (3+), 4.47 eV for O on Sr (2+), 2.41 eV for interstitial F (+), 5.13 eV for F on B (2+), 5.43 eV for O on B (2+, spin 1/2), 2.95 eV for interstitial Sr (+, spin 1/2), 6.54 eV for B on O (2+, spin 1/2), 4.46 eV for O on Sr (+, spin 1/2), 4.62 eV for O on B (+), 5.20 eV for F on B (+, spin 1/2), 6.19 eV for Sr on F (+), 7.63 eV for B on F (+, spin 1/2), 8.02 eV for Sr on O (+, spin 1/2), 8.81 eV for B on O (+) and 8.85 eV for F on Sr (+). Where a defect costs more at a greater charge, by these energies it never takes that charge with the Fermi level in the gap. For B on F (4+) there is only a rough estimate from PBEsol, by which it would pin the Fermi level later. Around the F vacancy (+), its 3 nearest Sr (at first 2.43 to 2.49 Å away) move about 0.3 Å outwards, and its nearest O (at first 2.95 Å away) moves about 0.1 Å inwards.", "n-type limit: 1.59 eV, counted from the conduction-band bottom into the gap. With the Fermi level there, interstitial O (2−) costs nothing. This is in the growth that favours n-type doping most, with chemical potentials, counted from the elements at 0 K, of −2.56 eV for Sr, −0.19 eV for B, −4.38 eV for O and −5.08 eV for F, in equilibrium with solid SrF₂ from the Materials Project, solid SrB₂O₄ (structure by analogy) and solid SrB₆ from the Materials Project. The limit depends on how stable solid SrB₂O₄ really is, for which only a predicted structure was used.", "In that growth, with the Fermi level at the conduction-band bottom, the formation energies, in the order in which the acceptors would pin it, are −3.19 eV for interstitial O (2−), −1.44 eV for interstitial F (−), −4.24 eV for the B vacancy (3−), −2.74 eV for the Sr vacancy (2−), −3.77 eV for F on Sr (3−), −3.76 eV for O on Sr (4−), −0.88 eV for O on F (−), −3.18 eV for F on B (4−), −0.95 eV for B on O (3−), −0.58 eV for O on Sr (3−, spin 1/2), −0.23 eV for B on O (2−, spin 1/2), −0.32 eV for O on B (4−, spin 1/2), 0.04 eV for the B vacancy (2−, spin 1/2), 0.24 eV for F on B (3−, spin 1/2), 0.24 eV for the F vacancy (2−, spin 1/2), 1.35 eV for O on B (3−), 0.61 eV for the F vacancy (−), 1.37 eV for F on Sr (2−, spin 1/2), 2.68 eV for B on F (3−, spin 1/2), 3.87 eV for B on F (4−), 1.27 eV for interstitial O (−, spin 1/2), 2.82 eV for O on Sr (2−), 2.83 eV for B on F (2−), 6.46 eV for Sr on O (4−, spin 1), 2.15 eV for B on O (−), 4.73 eV for Sr on F (2−, spin 1/2), 5.21 eV for F on B (2−), 5.21 eV for O on B (2−, spin 1/2), 5.69 eV for Sr on O (2−), 3.16 eV for B on F (−, spin 1/2), 5.33 eV for Sr on F (−), 5.62 eV for Sr on O (−, spin 1/2), 7.12 eV for F on Sr (−), 7.53 eV for O on Sr (−, spin 1/2), 9.21 eV for O on B (−) and 9.94 eV for F on B (−, spin 1/2). Where a defect costs more at a greater charge, by these energies it never takes that charge with the Fermi level in the gap. For a lower form of F on B (4−), O on B (5−) and Sr on F (3−) there is only a rough estimate from PBEsol, by which each would pin the Fermi level later. Interstitial O (2−) has 1 B at 1.42 Å, and one F atom has moved 1.4 Å away from it.", "HSE06 often falls short in a gap this wide. DD-RSH-CAM, a hybrid whose exact exchange follows the crystal's screening in r²SCAN, puts the band edges 9.8 eV apart, by our DFT code and without spin–orbit coupling. In oxides that is often 0.5 eV or more too wide. With its edges in place of HSE06's, the same defects would give a p-type limit of 3.44 eV and an n-type limit of 2.33 eV. That can't be trusted across so large a difference, but the limits from HSE06 are probably too hopeful.", "F on Sr (3+), F on Sr (2+), F on B (4+), O on Sr (4+) and O on Sr (3+) are left out, since each doesn't hold that charge here, and takes electrons from the valence band or from distant atoms. Sr on O (3−) is left out, since it doesn't hold that charge here, and gives electrons to the conduction band or to distant atoms. Whether a defect holds a charge was tested only in PBEsol or r²SCAN, so a state that is left out might be held with the Fermi level between r²SCAN's band edge and HSE06's. One of the runs for each of F on Sr (+), O on Sr (2+), O on Sr (4+), Sr on O (4+), F on Sr (−), O on Sr (4−) and Sr on O (4−, spin 1) gave no usable energy, so a cheaper form may have been missed. A hole or an electron in a wide orbital that is made of a band's own states is taken to move with that band's edge from r²SCAN to HSE06. The formation energies above include that change, which is 1.75 eV for F on Sr (+)."]}, "run_times": {"this_property": ["Our DFT code, r²SCAN single point (44 atoms, 24 k-points): 37 s on 4 vCPUs (Intel Xeon 6975P-C).", "Our DFT code, HSE06 single point (44 atoms, 12 k-points): 64 s on 16 vCPUs (AMD EPYC).", "Our DFT code, r²SCAN single point with band energies (44 atoms, 36 k-points, bands at 4 k-points): 10 s on 16 vCPUs (AMD EPYC).", "Our DFT code, r²SCAN DFPT Γ-point phonons, permittivity and Born charges with their ground state (44 atoms, 24 k-points, further k-points of its own for the field's response): 3.6 min on 16 vCPUs (AMD EPYC).", "pydefect, finite-size charge corrections, 317 runs: 1 to 4 s each on 4 vCPUs, summing to 12 min.", "Our DFT code, r²SCAN DFPT permittivity and Born charges with their ground state (44 atoms, 24 k-points, further k-points of its own for the field's response): 38 s on 16 vCPUs (AMD EPYC).", "Our DFT code, RPA@r²SCAN dielectric matrix at one q-point with its ground state (44 atoms, 2 k-points, 2,022 empty bands, 150 eV screening cutoff): 2.1 min on 16 vCPUs (Intel Xeon).", "Our DFT code, DD-RSH-CAM single point (44 atoms, 12 k-points): 2.1 min on 16 vCPUs (Intel Xeon).", "Its runs, timed or not, include those on the perfect crystal, and any on an element, but not those behind its hull of competing phases."]}}